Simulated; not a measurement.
{"formula": "CaFeAmO4", "space_group": "Cmc2_1", "property": "effective masses", "method": {"name": "r²SCAN+U without spin–orbit coupling or phonons, as the bare bands' conductivity masses, averaged over each edge's carriers at 300 K", "program": "The DFT code and BoltzTraP2 26.3.1"}, "notes": ["A carrier's mass is the harmonic mean over directions.", "The distance to the next band is the least at one k-point, among the states within 0.1 eV of the edge.", "The masses are averaged over magnetic domains.", "A density-of-states mass is that of one band with both spins which would hold as many carriers.", "The moments are held in their order, which a real crystal may have lost at 300 K. Another order, even of nearly the same energy, can halve or double a heavy mass.", "These masses can depend strongly on the U, and with the same U two codes differed by a quarter in one of our tests. Real carriers in such a crystal may hop as small polarons, which are left out.", "In reality an actinide's 5f bands are much changed by spin–orbit coupling and by correlation, which are left out, so the figures for any edge that is made of them are only a rough guide.", "Coordinates of k are in the reciprocal axes of the conventional cell.", "The remaining notes are on the crystal's structure and ground state.", "Nearly all the compounds of Am from which the hull is built are copies of like elements' compounds, so a missing competing phase is likelier than usual.", "A partly filled 5f shell has several states in r²SCAN, and a calculation can end in one that is up to 0.1 eV per atom above the lowest, with another gap and another ranking of the magnetic orders. In our tests against measurement, r²SCAN bound trivalent americium too weakly, by about 0.8 eV for each Am atom, and tetravalent by 0.4. So it can make americium divalent where it really isn't.", "The ground state's moments on americium are the spins alone, without the orbital moments that spin–orbit coupling brings. In trivalent americium, the usual kind, the orbital moment cancels the spin, so americium may really have no moment.", "r²SCAN puts the filled 5f levels of americium too high and the empty ones too low, so the real gap may be much wider than r²SCAN's, as it was by 1.5 to 2 eV in our tests of three dioxides.", "The ground state's two gaps alone don't show whether spin–orbit coupling has inverted the bands.", "With spin–orbit coupling a gap in r²SCAN+U is usually too narrow, unless the bands are inverted, so it needn't be nearer the real one than the gap without.", "r²SCAN+U can choose the wrong magnetic order, or give one to a crystal that really has none."], "caution": "Some of these results are doubtful; see the notes after them.", "structure": {"cell": {"a": 5.408, "b": 11.859, "c": 5.594}, "sites": [["Ca", "4a", 0, 0.1043, 0], ["Fe", "4a", 0, 0.2459, 0.4806], ["Am", "4a", 0, 0.3884, 0.9617], ["O", "4a", 0, 0.0795, 0.4144], ["O", "4a", 0, 0.4251, 0.5569], ["O", "8b", 0.2486, 0.2285, 0.7352]], "relaxed_in": "r²SCAN+U (U = 2.5 eV on Fe)", "starting_structure": "a guess, made by putting other elements into another crystal's structure, with its cell estimated from like compounds, by learned potentials and a fit to DFT's volumes"}, "values": {"electron_mass_mₑ": 7.4, "electron_masses_by_direction_mₑ": {"along c": 6.2, "along a": 7.1, "along b": 9.7}, "electron_density_of_states_mass_mₑ": 4.9, "effective_density_of_conduction_states_at_300_K_per_cm3": 2.7e+20, "conduction_bottom_at": "Γ", "distance_to_the_next_conduction_band_of_its_spin_eV": 0.17, "distance_to_the_conduction_bottom_of_the_other_spin_eV": 1.34, "hole_mass_mₑ": 6.2, "hole_masses_by_direction_mₑ": {"along c": 4.3, "along b": 6.6, "along a": 10}, "hole_density_of_states_mass_mₑ": 5.3, "effective_density_of_valence_states_at_300_K_per_cm3": 3.1e+20, "valence_top_at": "zone-boundary point k = (0, 1, 0)", "distance_to_the_next_valence_band_of_its_spin_eV": 0.0, "distance_to_the_valence_top_of_the_other_spin_eV": 0.91}, "ground_state": {"method": "r²SCAN+U", "program": "dft", "energy_above_hull_meV_per_atom": 76, "magnetic_order": "ferrimagnetic", "kind_of_order_is_decided_in_this_method": false}, "notes_on_the_results": {"notes": ["Spin–orbit coupling, which is left out, takes much of r²SCAN+U's gap, so the real masses may be far from these, and even several times lighter.", "HSE06 puts the valence top near k = (0.33, 1, 0), so the holes' masses may differ from these.", "The gap of these bands, 0.26 eV, is well under HSE06's, 2.80, so their edges may be other states than the real ones, or have other shapes.", "The real crystal may be a metal, without these band edges.", "The remaining notes are on the crystal's structure and ground state.", "The lowest calculated mixture of competing phases rests on the fitted energy of Fe, with which that metal's compounds are usually off by 0.1 eV for each of its atoms, and seldom by over 0.3. Alloys and other metal-rich compounds of Fe are left out in r²SCAN+U, and one of them might lower the mixture.", "The magnetic order is undecided, since the lowest states are too close to rank with confidence.", "The gap depends on the order: in r²SCAN+U and on the same k-points, another state, with opposed spins and no net moment, has a gap that is 0.20 eV wider."], "on_the_method": {"known_error": "We have no test on magnets or on bands as narrow as its electrons' and holes', whose masses depend strongly on the functional and the U, and whose real carriers often hop as small polarons."}}, "run_times": {"this_property": ["r²SCAN+U single point with band energies, 6 runs (14 atoms, 200 k-points, spin-polarised): from 55 s (bands at 121 k-points) to 3.4 min (bands at 320 k-points) on 16 vCPUs, summing to 12 min.", "BoltzTraP2, band interpolation and Boltzmann transport (14 atoms, 8 bands, 465 irreducible k-points): 6 s on 4 vCPUs (AMD EPYC).", "Together these used 3.1 vCPU-hours."]}}